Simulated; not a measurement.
{"formula": "TlAgThBr6", "space_group": "P-31c", "property": "Bader charges", "method": {"name": "r²SCAN+rVV10, with Bader's analysis of the density", "program": "our DFT code", "known_error": "In our tests on over 100 crystals, our DFT code's and VASP's mean charges of an element differed by 0.01 e in the median, and by about 0.3 e at most, in perchlorates, where our DFT code's match a calculation with all the electrons."}, "notes": ["A Bader charge is not an oxidation state: in a salt it's usually smaller, and in an alloy it also counts how the atoms share the space.", "Our own script averages the atoms' charges, and gives any maximum of the density on a bond between two like atoms of a non-metal or metalloid to those atoms.", "The values leave out spin–orbit coupling.", "The remaining notes are on the crystal's structure and ground state.", "r²SCAN+rVV10 puts Cu's and Ag's filled d levels too high, so such a compound's gap is typically 1 to 2 eV too narrow, and can close.", "With spin–orbit coupling a gap in r²SCAN+rVV10 is usually too narrow, so it needn't be nearer the real one than the gap without."], "structure": {"cell": {"a": 7.274, "c": 14.092}, "sites": [["Tl", "2b", 0, 0, 0], ["Ag", "2c", "1/3", "2/3", 0.25], ["Th", "2d", "2/3", "1/3", 0.25], ["Br", "12i", 0.0017, 0.3668, 0.6311]], "relaxed_in": "r²SCAN+rVV10", "starting_structure": "a calculated one from the Alexandria database"}, "values": {"mean_charges_e": {"Tl": 0.72, "Ag": 0.54, "Th": 2.46, "Br": -0.62}, "mean_basin_volumes_Å3": {"Tl": 32.5, "Ag": 20.1, "Th": 21.4, "Br": 40.2}}, "ground_state": {"method": "r²SCAN+rVV10", "program": "our DFT code", "energy_above_hull_meV_per_atom": 52, "magnetic_order": "none"}, "notes_on_the_results": {"notes": ["The basins leave out 2% of the cell, where the density is under 0.001 electrons per bohr³."]}, "run_times": {"this_property": ["Our DFT code, r²SCAN+rVV10 single point with Bader charges (18 atoms, 75 k-points): 13 s on 16 vCPUs (Intel Xeon)."]}}